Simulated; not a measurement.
{"formula": "Mn2I3Br3", "space_group": "Pm", "property": "relaxed structure and formation energy", "method": {"name": "r²SCAN+U+rVV10 (U = 1.7 eV on Mn)", "program": "dft", "known_error": "On oxides and halides with a U in our tests, it missed measured formation enthalpies by 0.03 eV per atom and volumes by 2% on average. Its competing phases and elements may have used any of our builds. Put on one zero, their energies agreed within 0.13 meV per atom in nine of ten, but about one magnetic run in fifty ended in another state."}, "notes": ["A learned potential took the relaxation's first steps, and DFT finished it. No distortion of lower symmetry was looked for, except any that an order of spins or orbitals brings, so the crystal may be unstable against one.", "The values with spin–orbit coupling rest on a further run, with no atom moved and the spins started along c. All the others leave it out.", "The hull is built from a list of measured and predicted phases of these elements, in the same method. Most of those were relaxed by a learned potential and then loosely by DFT, which in a few left the potential's cell as it was.", "The energies of the metals with a U, and of O₂, F₂ and Cl₂, each have a shift that is fitted to measured formation enthalpies.", "The states at the Fermi level are averaged over about 0.1 eV.", "A label such as I1 counts that element's sites, in the structure's order.", "The formation energy is relative to Mn's fitted energy, solid I₂ and solid Br₂.", "Our list of phases has no other structure of this formula, so none was compared.", "r²SCAN+U+rVV10 can choose the wrong magnetic order, or give one to a crystal that really has none."], "caution": "Some of these results are doubtful; see the notes after them.", "values": {"formation_energy_eV_per_atom": -0.679, "energy_above_hull_meV_per_atom": 189, "band_gap_eV": 0.0, "states_at_fermi_level_per_eV_per_atom": 0.37, "unenhanced_sommerfeld_coefficient_mJ_per_K2_per_mol_of_atoms": 0.87, "density_g_per_cm3": 4.77, "volume_Å3_per_atom": 31.78, "magnetic_order": "ferromagnetic", "kind_of_order_is_decided_in_this_method": false, "net_moment_μB_per_formula_unit": 8.51, "formation_energy_with_spin_orbit_eV_per_atom": -0.679, "band_gap_with_spin_orbit_eV": 0.0, "states_at_fermi_level_with_spin_orbit_per_eV_per_atom": 0.39, "dimensions_of_bonding": 2, "is_polar": true, "nearest_neighbours_Å": {"Mn–Br": 2.6, "Mn–I": 2.92}, "neighbours": {"Mn": "3 Br (1 at 2.60 and 2 at 2.61 Å) and 3 I (2 at 2.92 and 1 at 2.97 Å) [MnBr₃I₃ octahedron, angles 80 to 101°]", "I1 and I2": "2 Mn at 2.92 to 2.97 Å and 1 I at 3.17 Å", "I3": "2 Mn at 2.92 Å (68° apart)", "Br1, Br2 and Br3": "2 Mn at 2.60 to 2.61 Å (78 to 86° apart)"}, "shortest_distances_of_other_pairs_Å": {"Mn–Mn": 3.28}, "lowest_mixture_of_other_formulas": [{"formula": "MnBr2", "space_group": "P-3m1", "share_of_atoms": 0.562, "formation_energy_eV_per_atom": -1.259, "structure_is_from": "the Materials Project"}, {"formula": "I2", "share_of_atoms": 0.25}, {"formula": "MnI2", "space_group": "P-3m1", "share_of_atoms": 0.188, "formation_energy_eV_per_atom": -0.848, "structure_is_from": "the Materials Project"}], "energy_above_that_mixture_meV_per_atom": 189}, "structure": {"cell": {"a": 6.215, "b": 6.85, "c": 6.329, "beta": 109.36}, "sites": [["Mn", "2c", 0, 0.2608, 0], ["I", "1a", 0.0422, 0, 0.6502], ["I", "1a", 0.3328, 0, 0.3222], ["I", "1b", 0.6673, 0.5, 0.6676], ["Br", "1a", 0.6926, 0, -0.0026], ["Br", "1b", 0.3153, 0.5, 0.971], ["Br", "1b", 0.963, 0.5, 0.3059]], "relaxed_in": "r²SCAN+U+rVV10 (U = 1.7 eV on Mn)", "before_relaxation": {"source": "a calculated one from the Open Quantum Materials Database", "space_group": "Pm", "cell": {"a": 6.946, "b": 6.411, "c": 7.058, "beta": 119.08}, "sites": [["Mn", "2c", 0, 0.2513, 0], ["I", "1a", 0.0167, 0, 0.6909], ["I", "1a", 0.3239, 0, 0.312], ["I", "1b", 0.6773, 0.5, 0.6851], ["Br", "1a", 0.7178, 0, 0.0051], ["Br", "1b", 0.2832, 0.5, 0.9921], ["Br", "1b", 0.9857, 0.5, 0.277]]}}, "notes_on_the_results": {"notes": ["Through its 3 I and 3 Br, Mn shares faces with 2 Mn.", "The strongest bonds, judged by their lengths, form layers, and the shortest contact between those is I–Br at 3.36 Å.", "The magnetic order is undecided, since the lowest states are too close to rank with confidence.", "Occupations of the d shells' natural orbitals, out of 1 for each spin, with U = 1.7 eV on Mn: Mn, majority 1.00 × 3, 0.99, 0.96 and minority 0.13, 0.11, 0.03 × 2, 0.02.", "The electrons with a U may settle in several states, and this is the lowest that a search found in this cell.", "The crystal comes out as a metal with its U, which suits insulators: a U favours moments, and an order of charges or orbitals that would open a gap can be missed."]}, "run_times": {"relaxation_and_ground_state": ["The learned potential PET-OMat, first guess at the structure, which DFT may not use (8 atoms): 10 s on 4 vCPUs (AMD EPYC).", "r²SCAN+U+rVV10 single point, 4 runs (8 atoms, spin-polarised): from 21 s (3×3×3 k-mesh, light settings) to 57 s (32 k-points) on 4 vCPUs (Intel Xeon), summing to 2.4 min.", "r²SCAN+U+rVV10 single point, 29 runs (spin-polarised, light settings): from 12 s (8 atoms, 120 k-points) to 81 s (16 atoms, 75 k-points) on 16 vCPUs (Intel Xeon), summing to 13 min.", "r²SCAN+U+rVV10 search for the lowest filling of the orbitals, 2 runs (8 atoms, spin-polarised, light settings): 44 s (12 k-points) and 55 s (8 k-points) on 4 vCPUs (Intel Xeon).", "r²SCAN+U+rVV10 relaxation, 7 runs (spin-polarised): from 58 s (8 atoms, 150 k-points, 6 steps) to 2.5 min (16 atoms, 192 k-points, 4 steps) on 16 vCPUs (Intel Xeon), summing to 11 min.", "r²SCAN+U+rVV10 single point with band energies (8 atoms, 384 k-points, bands at 282 k-points, spin-polarised): 2.1 min on 16 vCPUs (Intel Xeon).", "r²SCAN+U+rVV10 single point with density of states (8 atoms, 90 k-points, 720-point k-mesh for the density of states, spin-polarised): 43 s on 16 vCPUs (Intel Xeon).", "r²SCAN+U+rVV10+SOC single point with density of states (8 atoms, 90 k-points, 720-point k-mesh for the density of states): 2.8 min on 16 vCPUs (Intel Xeon).", "Together these used 8.2 vCPU-hours."]}}